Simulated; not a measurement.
{"formula": "Co3Pt5", "space_group": "Cmmm", "property": "magnetocrystalline anisotropy and orbital moments", "method": {"name": "r²SCAN with spin–orbit coupling, in the projected form, by second variation, summed by tetrahedra", "program": "dft", "known_error": "On 20 ferromagnetic metals in our tests, given their measured structures and orders, it had the measured easy direction for 16 and the anisotropy constant within a factor of two for 10, but another order can reverse its sign. r²SCAN has no unique form for spins that can tilt. On 60 random magnets with small cells, in the DFT code but with smearing, older PAW data and coarser k-meshes, the spin–orbit part in its multicollinear form, which we trust less, differed from the projected form's by a median of 21%, and had the other sign for 6. In the projected form, second variation came within 10% of self-consistent runs for 56 of the 58 of those that had both."}, "notes": ["The anisotropy field is 2K/M, the magnetic hardness is √(K/μ₀M²), and the bound on the energy product is for a coercivity as large as that field.", "The anisotropy is for 0 K, and includes the dipolar energy. We haven't tested the orbital moments against measurements.", "An element's sites are numbered as they come in the structure.", "The remaining notes are on the crystal's structure and ground state.", "r²SCAN puts the magnetic metals Cr, Fe and Co too low in energy beside many of their compounds, so one that has been made can seem unstable, most of all where that element is among its competing phases.", "r²SCAN can give a metal moments that are too large, or that the real one lacks, and can choose the wrong order."], "caution": "Some of these results are doubtful; see the notes after them.", "structure": {"cell": {"a": 7.619, "b": 7.713, "c": 3.814}, "sites": [["Co", "2a", 0, 0, 0], ["Co", "4j", 0, 0.25, 0.5], ["Pt", "2b", 0.5, 0, 0], ["Pt", "4e", 0.25, 0.25, 0], ["Pt", "4h", 0.2369, 0, 0.5]], "relaxed_in": "r²SCAN", "starting_structure": "a calculated one, made by putting other elements into a structure from the Materials Project or the Crystallography Open Database and relaxing it with the learned potential PET-OMat"}, "values": {"anisotropy_constant_MJ_per_m3": 0.43, "anisotropy_energy_meV_per_magnetic_atom": 0.1, "easy_axis": "c", "hard_axis": "a", "direction_is_clear_of_the_k_point_error": true, "anisotropy_field_T": 1.3, "magnetic_hardness_parameter": 0.86, "bound_on_the_energy_product_kJ_per_m3": 146, "spin_magnetisation_T": 0.86, "orbital_moments_μB": {"spins along c": {"Co1": 0.065, "Co2": 0.069, "Pt1": 0.077, "Pt2": 0.078, "Pt3": 0.075}, "spins along b": {"Co1": 0.04, "Co2": 0.076, "Pt1": 0.094, "Pt2": 0.064, "Pt3": 0.092}}}, "ground_state": {"method": "r²SCAN", "program": "dft", "energy_above_hull_meV_per_atom": 16, "magnetic_order": "ferromagnetic"}, "notes_on_the_results": {"notes": ["Spin–orbit coupling is added to the collinear state by second variation. In r²SCAN the spin moments within atomic spheres are Co1 2.24, Co2 2.24, Pt1 0.37, Pt2 0.36, Pt3 0.40 μB. The magnetic atoms are taken to be those of Co1 and Co2.", "The easiest direction is c. Spins along b cost 0.101 meV per magnetic atom more, and along a, the hardest, 0.251. The barrier between the first two is K = 0.43 MJ/m³, to within about 0.19 from the k-points and how they are summed.", "In meV per magnetic atom, the energy along b less that along c is made of +0.014 from spin–orbit coupling in second variation with smearing, +0.086 from removing the smearing and +0.002 from the dipolar fields between the atoms (without a sample's shape). Half the change in each element's spin–orbit energy is Co +0.039, Pt −0.175. That splits what two elements cause together equally between them, and would add up to the first part if second order were exact. Here the shares add up to −0.136, which is far from it, so they are at best a rough guide to which element causes the anisotropy.", "Orbital moments are means over a site's atoms, projected on orthogonalised (Löwdin) atomic orbitals, in second variation, and positive where parallel to the atom's spin.", "The elements' parts add up to far more than the first part, as second order isn't enough, so second variation may be far off a self-consistent result.", "The dipolar part is summed over the spin density of the run without spin–orbit coupling. It leaves out each atom's field on itself, taking an atom to be all the points that lie nearest to it.", "In its projected form, r²SCAN sees the spin density only along the direction that is being tested, so a tilt of the spins away from that direction has no exchange field.", "By the DFT code's own check, second variation's spin–orbit part may be off even in sign, through terms of higher order in the coupling or too coarse a k-mesh.", "The finest k-mesh has 11,664 points. The directions' energies are summed on it by tetrahedra, which have no smearing but converge more slowly with the k-mesh. The density, the spin and orbital moments and the elements' shares have a Gaussian smearing of 0.1 eV. The PAW data and the cutoff, of 627 eV, are the defaults of the DFT code.", "The remaining notes are on the crystal's structure and ground state.", "Another structure of this formula, one from Alexandria in space group P4/mmm, lies 16 meV per atom below the crystal."]}, "run_times": {"this_property": ["r²SCAN single point (8 atoms, 432 k-points, spin-polarised): 53 s on 4 vCPUs (Intel Xeon).", "NumPy and SciPy, dipolar sum over the spin density: 3 s on 4 vCPUs (Intel Xeon).", "r²SCAN single point with force-theorem magnetic anisotropy, continued from the converged state, 2 runs (8 atoms, 432 k-points, spin-polarised): 5.2 min (3,456-point k-mesh for the non-self-consistent bands) and 12 min (11,664-point k-mesh for the non-self-consistent bands) on 4 vCPUs (Intel Xeon).", "Together these used 73 vCPU-minutes."]}}